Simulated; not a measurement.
{"material": "amorphous SiO₂/largely crystalline HfO₂ with an oxide layer of 75% Mg and 25% B", "family": "dipole layers between amorphous silica and largely crystalline hafnia", "design": {"dopant": "Mg", "codopant": "B", "share": 25}, "added_cations_1e14_per_cm2": {"B": 1.81, "Mg": 5.44}, "method": "Learned potentials made this structure. NEP89 quenched the two films, and PET-MAD relaxed them, and then, with every mass set to 25 u, melted the middle of the stack at 5000 K, held it at 3200 K for 4.5 ps, cooled it to 1400 K in 9 ps and then to 100 K, and relaxed it. r²SCAN at 500 eV (PAW, Γ point, dipole correction) then relaxed it for up to 12 steps, towards 0.12 eV/Å. Atoms tagged 0 stayed where the potentials put them, and those tagged 2 moved as one body. The undoped stacks' and crystalline oxides' values were calculated beforehand in the DFT code, with the same PAW files. A threshold shift is the vacuum step of a blank, which is the same stack with a layer of HfO₂, less this stack's.", "check_against_measurements": "This method missed its check: for six elements, differences between mean shifts were 0.32 V off, where 0.25 was allowed and predicting no change gives 0.44. That supports a large change's direction, and not its size. The other quantities are unchecked.", "limits": "There is no silicon channel, gate metal or fixed charge, and the layer was put at the interface by hand. The potentials have no explicit long-range electrostatics. PET-MAD's energies favour large dipoles more than r²SCAN's do, so it probably exaggerates differences between layers. The slab's free faces can set its gap. The melt's height is fixed by an assumed volume for each oxide, which the added thickness mostly repeats.", "note": "This is one small glass. Its step scatters from glass to glass by 0.6 to 1.2 V, depending on the layer, so only the mean of many is a prediction. A state's shares are as the DFT code divides it among the atoms, and another division would give other shares.", "zero_of_the_shifts": "The blank only adds HfO₂ to HfO₂, which should shift nothing, yet its vacuum step lies 0.26 ± 0.05 V from that of the stack with no layer, for an unknown cause. So the zero of these shifts is unsure by about that much, and those from the blank were mostly more negative than the measured ones. This layer's mean shift is negative from the blank and positive from the stack with no layer, so the calculation doesn't show which way it moves a threshold.", "threshold_shift_of_all_cells_V": {"mean": -0.248, "standard_error": 0.075, "cells": 127, "mean_from_the_stack_with_no_layer": 0.017}, "r2SCAN": {"vacuum_step_hafnia_less_silica_eV": -1.656, "slab_gap_eV": 3.927, "highest_filled_state_shares": {"O": 0.94, "Si": 0.04, "Hf": 0.0, "B": 0.0, "Mg": 0.02}, "lowest_empty_state_shares": {"O": 0.39, "Si": 0.0, "Hf": 0.61, "B": 0.0, "Mg": 0.0}, "threshold_shift_V": 0.163, "largest_force_left_eV_per_angstrom": 0.082, "dopants": {"B": {"effective_coordination_number": 2.99, "oxygen_bond_angstrom": 1.377, "share_of_its_oxygens_on_Si": 0.0, "share_of_its_oxygens_on_Hf": 1.0}, "Mg": {"effective_coordination_number": 4.02, "oxygen_bond_angstrom": 1.985, "share_of_its_oxygens_on_Si": 0.62, "share_of_its_oxygens_on_Hf": 0.58}}, "Si_O_Si_bridges": 42, "oxygens_on_one_Si": 12, "O_O_bonds": 0}, "HSE06_on_that_structure": {"vacuum_step_hafnia_less_silica_eV": -1.751, "slab_gap_eV": 5.056}, "structure_from_the_learned_potentials": {"cell_angstrom": [10.5, 10.5, 28.0], "elements": "O Si Si O O Si Si O O Si O O Si O O O O O Si O O O O O O O O O Si O O Si O O O Si Si O O O Si O O O Si O O Si O O Si Si Si O Si O O O O Si O O Si Si Si O Si Si O O O O Hf Hf O Hf Hf O O O Hf Hf O O O O O O O O O O Hf O O O Hf Hf Hf O O O O O O Hf O Hf O O O O O O O O O Hf Hf Hf O O O Hf O O O Hf O O Hf Hf Hf O O Hf O O Hf O O Hf O Hf O O O O O B O Mg Mg B Mg O Mg Mg O O Mg", "tags": "10001011111010010011000010101010111011110000100001011100011010100010011012111211221212221212222112122111222112121122222121111112121121222211112211111111111111111", "positions_angstrom": [[10.11, 0.009, 9.992], [2.773, 7.508, 5.985], [5.548, 6.995, 6.789], [3.584, 1.217, 7.73], [2.907, 1.473, 10.475], [3.217, 6.475, 8.495], [10.388, 4.899, 10.454], [0.964, 0.683, 12.123], [4.67, 10.131, 9.522], [6.087, 9.962, 10.348], [8.241, 2.332, 9.414], [2.497, 7.604, 7.584], [2.527, 1.148, 12.12], [8.548, 8.969, 5.827], [0.393, 4.509, 6.564], [10.068, 8.838, 11.971], [6.854, 7.806, 7.301], [10.115, 5.268, 8.926], [4.045, 1.109, 9.308], [6.859, 6.506, 12.593], [9.142, 8.653, 8.397], [6.147, 5.694, 6.027], [2.276, 0.732, 5.598], [8.913, 0.657, 7.364], [0.98, 3.834, 10.652], [10.33, 0.14, 5.22], [2.919, 9.169, 15.401], [8.212, 4.478, 7.271], [10.134, 10.44, 11.652], [4.796, 1.503, 5.448], [8.982, 4.329, 11.07], [2.027, 4.667, 6.517], [2.981, 6.787, 10.066], [8.971, 0.462, 12.764], [4.095, 4.508, 10.069], [0.05, 9.358, 8.818], [5.319, 3.799, 9.439], [3.453, 0.097, 12.791], [5.224, 2.181, 9.663], [1.878, 7.725, 12.183], [6.69, 4.342, 6.728], [7.545, 0.778, 5.104], [4.416, 7.71, 5.833], [2.776, 3.269, 6.108], [8.879, 0.096, 14.476], [5.593, 3.934, 7.87], [2.401, 5.958, 5.549], [9.656, 5.201, 7.379], [9.346, 6.672, 6.768], [7.348, 2.936, 12.136], [8.824, 0.057, 5.832], [3.051, 6.714, 11.663], [0.548, 7.789, 11.246], [0.864, 8.303, 9.74], [1.202, 10.078, 5.925], [2.55, 5.073, 8.005], [4.798, 6.534, 8.149], [10.451, 6.307, 11.273], [2.897, 5.28, 12.383], [6.364, 1.635, 5.861], [6.687, 4.348, 10.122], [6.475, 1.238, 7.443], [7.798, 3.302, 10.62], [3.366, 1.736, 6.214], [7.773, 1.135, 8.426], [0.888, 9.844, 7.515], [5.926, 7.759, 12.182], [8.456, 7.984, 7.093], [6.737, 3.186, 5.616], [4.327, 7.478, 12.305], [7.325, 10.419, 9.404], [1.851, 8.677, 5.332], [2.914, 5.233, 17.244], [4.632, 2.103, 22.47], [0.347, 4.658, 14.098], [8.175, 3.329, 18.759], [0.943, 8.448, 18.768], [2.881, 0.954, 22.895], [1.539, 6.817, 17.686], [1.013, 9.501, 17.102], [2.878, 10.02, 21.367], [6.384, 10.019, 21.366], [4.564, 1.663, 16.367], [4.631, 3.356, 20.889], [2.625, 5.962, 15.276], [6.384, 8.646, 22.836], [9.882, 8.645, 22.847], [8.142, 8.608, 20.884], [6.376, 9.792, 19.307], [2.879, 6.207, 22.896], [6.672, 7.342, 18.619], [4.632, 0.631, 21.08], [9.879, 4.765, 21.372], [8.131, 5.884, 21.076], [6.382, 0.954, 22.894], [2.935, 9.318, 18.898], [8.121, 8.778, 18.789], [4.631, 7.353, 22.467], [7.591, 7.438, 14.417], [1.123, 8.607, 20.884], [8.134, 3.358, 20.887], [10.327, 6.514, 15.572], [7.026, 2.066, 17.776], [8.069, 9.961, 17.191], [1.13, 0.635, 21.078], [2.878, 4.767, 21.374], [4.63, 5.881, 21.081], [1.12, 3.027, 18.751], [6.57, 4.596, 19.248], [6.383, 3.395, 22.842], [6.062, 8.61, 13.591], [8.133, 0.634, 21.075], [3.047, 3.389, 15.726], [9.628, 7.381, 18.479], [1.13, 3.356, 20.891], [2.877, 8.647, 22.835], [6.381, 6.206, 22.894], [8.133, 2.101, 22.469], [6.381, 4.768, 21.371], [6.22, 5.625, 17.56], [4.632, 8.606, 20.884], [4.93, 9.746, 17.2], [2.666, 4.44, 19.107], [6.47, 0.604, 16.701], [9.947, 0.788, 15.384], [9.914, 9.812, 19.246], [9.94, 4.572, 19.261], [8.133, 7.353, 22.467], [2.607, 2.66, 12.795], [9.877, 3.393, 22.845], [2.267, 4.346, 14.082], [2.941, 10.414, 16.993], [1.128, 7.354, 22.468], [6.716, 6.751, 15.951], [9.878, 6.202, 22.896], [9.881, 10.015, 21.369], [9.881, 0.95, 22.896], [1.129, 5.882, 21.08], [4.895, 8.433, 18.764], [8.236, 4.797, 17.249], [9.806, 2.118, 18.414], [10.063, 5.672, 17.506], [2.881, 3.396, 22.846], [1.13, 2.1, 22.473], [8.756, 5.727, 14.038], [8.783, 8.98, 14.57], [0.98, 4.277, 17.132], [7.316, 0.728, 14.78], [6.039, 0.247, 11.696], [4.226, 2.99, 16.319], [6.277, 8.363, 10.741], [7.037, 1.207, 12.857], [2.764, 3.634, 11.029], [10.014, 5.621, 14.558], [7.848, 4.853, 12.6], [2.022, 1.487, 17.88], [1.613, 7.697, 15.736], [3.972, 9.11, 13.759], [4.857, 4.108, 16.901], [4.353, 6.621, 17.864], [10.018, 0.463, 17.305]]}, "structure_after_r2SCAN": {"cell_angstrom": [10.5, 10.5, 28.0], "elements": "O Si Si O O Si Si O O Si O O Si O O O O O Si O O O O O O O O O Si O O Si O O O Si Si O O O Si O O O Si O O Si O O Si Si Si O Si O O O O Si O O Si Si Si O Si Si O O O O Hf Hf O Hf Hf O O O Hf Hf O O O O O O O O O O Hf O O O Hf Hf Hf O O O O O O Hf O Hf O O O O O O O O O Hf Hf Hf O O O Hf O O O Hf O O Hf Hf Hf O O Hf O O Hf O O Hf O Hf O O O O O B O Mg Mg B Mg O Mg Mg O O Mg", "tags": "10001011111010010011000010101010111011110000100001011100011010100010011012111211221212221212222112122111222112121122222121111112121121222211112211111111111111111", "positions_angstrom": [[10.161, 0.016, 9.958], [2.773, 7.508, 5.985], [5.548, 6.995, 6.789], [3.584, 1.217, 7.73], [2.982, 1.41, 10.399], [3.217, 6.475, 8.495], [10.482, 4.86, 10.417], [1.1, 0.646, 12.052], [4.763, 10.094, 9.497], [6.165, 9.884, 10.341], [8.301, 2.321, 9.385], [2.497, 7.604, 7.584], [2.668, 1.048, 12.026], [8.548, 8.969, 5.827], [0.393, 4.509, 6.564], [10.23, 8.797, 11.93], [6.854, 7.806, 7.301], [10.115, 5.268, 8.926], [4.135, 1.07, 9.262], [7.134, 6.331, 12.442], [9.142, 8.653, 8.397], [6.147, 5.694, 6.027], [2.276, 0.732, 5.598], [8.913, 0.657, 7.364], [1.084, 3.793, 10.545], [10.33, 0.14, 5.22], [3.504, 8.975, 15.223], [8.212, 4.478, 7.271], [10.28, 10.395, 11.59], [4.796, 1.503, 5.448], [9.109, 4.247, 11.075], [2.027, 4.667, 6.517], [2.996, 6.741, 10.066], [9.141, 0.429, 12.681], [4.188, 4.494, 10.096], [0.05, 9.358, 8.818], [5.395, 3.777, 9.445], [3.559, -0.046, 12.66], [5.297, 2.151, 9.655], [2.036, 7.658, 12.176], [6.69, 4.342, 6.728], [7.545, 0.778, 5.104], [4.416, 7.71, 5.833], [2.776, 3.269, 6.108], [9.217, 0.029, 14.366], [5.593, 3.934, 7.87], [2.401, 5.958, 5.549], [9.656, 5.201, 7.379], [9.346, 6.672, 6.768], [7.446, 2.848, 12.114], [8.824, 0.057, 5.832], [3.187, 6.616, 11.653], [0.712, 7.739, 11.211], [0.921, 8.304, 9.704], [1.202, 10.078, 5.925], [2.55, 5.073, 8.005], [4.798, 6.534, 8.149], [10.607, 6.259, 11.243], [3.001, 5.18, 12.355], [6.364, 1.635, 5.861], [6.778, 4.317, 10.098], [6.475, 1.238, 7.443], [7.885, 3.28, 10.604], [3.366, 1.736, 6.214], [7.773, 1.135, 8.426], [0.888, 9.844, 7.515], [6.159, 7.55, 12.039], [8.456, 7.984, 7.093], [6.737, 3.186, 5.616], [4.551, 7.302, 12.215], [7.378, 10.425, 9.42], [1.851, 8.677, 5.332], [3.562, 5.016, 17.04], [5.306, 1.817, 22.242], [0.659, 4.44, 14.065], [8.832, 3.102, 18.545], [1.583, 8.216, 18.549], [3.555, 0.669, 22.666], [2.172, 6.582, 17.49], [1.617, 9.28, 16.889], [3.553, 9.735, 21.139], [7.058, 9.733, 21.137], [5.16, 1.431, 16.221], [5.306, 3.07, 20.661], [3.135, 5.758, 15.124], [7.058, 8.36, 22.607], [10.556, 8.359, 22.619], [8.817, 8.322, 20.656], [7.022, 9.56, 19.057], [3.554, 5.921, 22.668], [7.327, 7.108, 18.375], [5.306, 0.346, 20.852], [10.553, 4.479, 21.143], [8.805, 5.598, 20.848], [7.057, 0.668, 22.666], [3.567, 9.082, 18.705], [8.782, 8.532, 18.566], [5.305, 7.068, 22.239], [7.963, 7.367, 14.196], [1.798, 8.322, 20.656], [8.808, 3.072, 20.659], [10.844, 6.413, 15.399], [7.587, 1.831, 17.753], [8.717, 9.765, 17.015], [1.805, 0.349, 20.85], [3.552, 4.481, 21.146], [5.304, 5.595, 20.853], [1.748, 2.797, 18.516], [7.235, 4.375, 19.037], [7.057, 3.11, 22.614], [6.373, 8.451, 13.412], [8.808, 0.349, 20.847], [3.679, 3.178, 15.52], [10.275, 7.139, 18.268], [1.805, 3.07, 20.663], [3.552, 8.361, 22.607], [7.056, 5.92, 22.666], [8.808, 1.816, 22.241], [7.056, 4.482, 21.143], [6.867, 5.38, 17.343], [5.307, 8.32, 20.656], [5.524, 9.46, 16.999], [3.317, 4.184, 18.874], [7.033, 0.355, 16.705], [10.377, 0.69, 15.179], [10.565, 9.564, 19.037], [10.613, 4.339, 19.03], [8.807, 7.068, 22.239], [2.822, 2.54, 12.711], [10.551, 3.108, 22.617], [2.591, 4.137, 14.039], [3.563, 10.187, 16.805], [1.802, 7.069, 22.24], [7.223, 6.545, 15.727], [10.552, 5.916, 22.668], [10.556, 9.73, 21.141], [10.556, 0.665, 22.668], [1.803, 5.596, 20.852], [5.535, 8.161, 18.552], [8.875, 4.566, 17.013], [10.439, 1.881, 18.19], [10.705, 5.449, 17.275], [3.556, 3.11, 22.618], [1.805, 1.815, 22.245], [9.202, 5.731, 13.848], [9.104, 8.913, 14.447], [1.621, 4.044, 16.883], [7.681, 0.631, 14.752], [6.117, 0.096, 11.743], [4.842, 2.763, 16.126], [6.415, 8.268, 10.628], [7.22, 1.086, 12.825], [2.842, 3.555, 10.967], [10.43, 5.529, 14.414], [8.104, 4.668, 12.693], [2.638, 1.263, 17.657], [2.175, 7.515, 15.53], [4.422, 9.089, 13.539], [5.519, 3.875, 16.666], [4.994, 6.367, 17.683], [10.623, 0.235, 17.063]]}, "run_times": ["melt and quench of 2 cells with the learned potential PET-MAD, 64 runs (161 atoms): 2,740 to 5,607 s each on 4 vCPUs (AMD EPYC, Intel Xeon).", "r²SCAN relaxation, 128 runs (161 atoms): 110 to 922 s each on 16 vCPUs (AMD EPYC, Intel Xeon).", "HSE06 single point, 4 runs (161 atoms): 529 to 701 s each on 16 vCPUs (AMD EPYC, Intel Xeon)."]}